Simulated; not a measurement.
{"step": "WO2Cl2* → WO2Cl* + Cl*", "covered_by": "I*, 7 in the cell, or 5.6 a nm²", "face": "tetragonal WSi₂(112)", "about": "Part of a network of reactions for the thermal atomic layer deposition of WSi2 on itself. The slab was cut from the crystal at rev-vdW-DF2's lattice (a = 3.226, c = 7.858 Å), and is 8.4 Å thick, with its lowest 57% of atoms held and Si outermost. In rev-vdW-DF2 it had the lowest surface energy of 19 endings of 9 low-index faces that aren't polar, each in its smallest cell, at chemical potentials midway between those of the film's equilibria with its two neighbouring solids. In rev-vdW-DF2's tests of this slab with Cl, CO and an adatom, a finer k-mesh than the energies' moved an energy of adsorption by up to 0.005 eV (0.3%), a wider cell (where the site was the same) by 0.04 eV (2.4%), and more held layers by 0.09 eV (5.5%), where the percentages are of those energies' mean size. Its outer atoms shift off their symmetric places, in patterns that lie within 0.02 eV a cell of one another. The film is taken to be this form of the crystal, though it may grow in another, or be amorphous.", "method": "Plane-wave PAW DFT in our DFT code. rev-vdW-DF2 made the structures and vibrations, from starts that learned potentials proposed, and r²SCAN+rVV10, optB88-vdW and RPBE are single points on those structures. optB88-vdW is close kin to rev-vdW-DF2, so their agreement shows little. RPBE has no dispersion, so it binds large fragments too weakly, to the slab and to each other. A star marks what is adsorbed. Energies are electronic, with no zero-point energy unless they say so. PET-MAD ran with D3 dispersion. The slab is W24Si60, with its lowest 48 atoms held, in a cell of 1.24 nm² by 25 Å, with a dipole correction. Its k-mesh is 2×2 shifted for structures and 3×3 for energies, which are extrapolated from a Gaussian smearing of 0.2 eV. Each energy had a search for lower electronic states. rev-vdW-DF2's also tested for a magnet, and the other methods have spin only where it found one. In a bond or a structure the slab's atoms are marked (s) and the layer's (l), and z is from the slab's highest atom under the layer alone. Atoms count as bonded within 1.22 times the sum of their covalent radii plus 0.1 Å, and hollows of different stacking aren't told apart. Wavenumbers are with the slab held still, so by the reduced mass the stretch of a bond to one of its atoms is too low, by up to about half where that atom is much the lighter. The layer is held still too, so the stretch of a heavy atom's bond to one of its light atoms can be several times too low. The layer's copies are spectators, and whatever the equation names is added to them. Every structure has that same count, which stay whole on the slab but are arranged anew, and its energy is taken against the layer alone, as its own search arranged it, which needn't be the lowest way. What is added can squeeze the spectators into the rest of a small cell, which can cost more than on a wide face at this coverage. Only a metal atom that is added, bare or in a complex, may bond to spectators, and not if one of its ligands is their like. Any other bond to one counts as another species, and so as another step. Whether such a layer would form, or last at a process's temperature, isn't tested here. Each reactant and product is at its lowest found, in a cell of its own with the whole layer. But WO2Cl2* was sought by landing the free molecule, so a lower form may lie behind a barrier. A path may pass through such a form, and the values still count from the given one.", "the_layer_alone_in_rev-vdW-DF2": {"copies_by_their_bonds": {"I to 1 Si": 6, "I to 2 Si and 1 W": 1}, "it_rebuilds_the_face": "It moves atoms of the slab by up to about 1.4 Å."}, "search": "The learned potential PET-MAD began 18 scans and 40 guesses with the bonds half made, tried tops in 64 further arrangements of the spectators, and refined the lowest. DFT tried 2 of its lowest paths, and a lower one may exist. Moves between sites, of the spectators too, are taken to be faster than the step.", "known_errors": ["Against 15 barriers of small molecules on Ru, Rh, Ir and NiAl, derived from measurements (three are those of functionals that match molecular beams, one of them RPBE), the mean absolute error was 0.41 eV (46% of the mean size) in rev-vdW-DF2, 0.50 (55%) in r²SCAN+rVV10, 0.35 (39%) in optB88-vdW and 0.16 (18%) in RPBE. On average rev-vdW-DF2 put the 7 from the gas 0.56 eV (77%) too low, the 5 splittings on the surface 0.29 eV (31%) too low and the 3 recombinations 0.28 eV (22%) too high. In rev-vdW-DF2, 29 differences between them of over 0.2 eV (0.87 on average) were 58% off, and 86% had the right sign. So rev-vdW-DF2 missed our pass mark (0.2 eV and 25%, with differences under 50% off and 85% right in sign). RPBE met it. Trends between faces are barely tested. No measured case had a halogen, a precursor or a large ligand, or was on Mo or a silicide.", "In all 26 whole reactions that were checked against tabulated enthalpies (of metal halides, carbonyls and RuO₄), all four methods put the way from the gaseous precursor to the film too far uphill, by a mean 1.6 to 1.9 eV a molecule (47% to 57% of the mean size). Their spread doesn't show this error, and how it's shared among the steps is unknown.", "That check is of clean faces. Among spectators only two values were checked, water's binding among O on Ru and CO's barrier to burning among O on Rh (with 0.44 of a layer, against the measured 0.5), and the mean absolute error was 0.18 eV (20% of the mean size) in rev-vdW-DF2, 0.33 (37%) in r²SCAN+rVV10, 0.18 (21%) in optB88-vdW and 0.27 (30%) in RPBE. These are too few for a pass.", "A lower arrangement may exist. A fragment that is no step's reactant has seldom had such a start.", "Of 161 random states and tops on covered faces, a search twice as long from another seed found one lower by over 0.1 eV for 29 (18%), by 1.12 eV at most, and only a higher one for 25. It found one for 1 of the 2 that had none.", "In 14 random cases with no spin in the narrower cells, VASP's r²SCAN+rVV10 gave the saddles' heights over their two ends within 0.008 eV of this program's on average (1.0% of their mean size), and 0.04 eV at worst."], "outcome": "The top is a saddle that was converged on DFT's forces, with a negative curvature along its mode. DFT relaxations from its two sides gave the structures before and after it. Those could stop at 0.05 eV/Å, so either may be a shelf and no true minimum.", "top_above_the_reactants_eV": {"covered": {"r²SCAN+rVV10": 0.55, "optB88-vdW": 0.52, "RPBE": 0.53}, "clean": {"r²SCAN+rVV10": 0.78, "optB88-vdW": 0.74, "RPBE": 0.47}}, "top_above_the_free_molecule_eV": {"covered": {"r²SCAN+rVV10": -1.14, "optB88-vdW": -0.71, "RPBE": 1.99, "signs": "differ, but only by RPBE's"}, "clean": {"r²SCAN+rVV10": -2.54, "optB88-vdW": -2.23, "RPBE": -0.98}}, "rise_of_the_top_from_the_clean_face_eV": {"r²SCAN+rVV10": 1.41, "optB88-vdW": 1.53, "RPBE": 2.97, "signs": "agree"}, "entrance": {"about": "A rough estimate of what it costs to get through the layer. PET-MAD pressed the molecule through the layer onto the slab and lifted it off in several ways, and DFT relaxed only the highest point of the lowest one or two, with the height of its centre held and springs that keep its bonds from stretching far, which can raise it. A point whose layer then moved by over 0.8 Å is passed over, so the easiest way in may be lower. It lay 1.7 Å from the slab. That is no saddle, it includes any rearranging of the layer, and the factor has no entropy. In rev-vdW-DF2 it takes 1.1 eV/Å to hold it there, so it's on a steep slope, and the top lies elsewhere. The layer moved by up to 0.6 Å in that relaxation, so a point further in may lie higher.", "above_the_free_molecule_eV": {"rev-vdW-DF2": 0.56, "r²SCAN+rVV10": 0.39, "optB88-vdW": 0.67, "RPBE": 3.08, "range": "2.69 eV, 229% of their mean size (0.28 eV without RPBE)", "signs": "agree"}, "°C": [200, 300, 400], "log10_Boltzmann_factor": {"rev-vdW-DF2": [-6.0, -4.9, -4.2], "r²SCAN+rVV10": [-4.2, -3.4, -2.9], "optB88-vdW": [-7.2, -5.9, -5.0], "RPBE": [-32.8, -27.1, -23.1], "range": [28.6, 23.7, 20.2], "range_without_RPBE": [3.0, 2.5, 2.1]}}, "rates": {"about": "By transition-state theory, at kT/h over the highest in free energy of the top and the two sides, with no tunnelling, diffusion or count of equivalent paths. Where two fragments meet, a constant is per site, and is to be multiplied by both coverages. The adsorbate's atoms vibrate harmonically on a rigid slab, with imaginary modes and those under 50 cm⁻¹ raised to that, which understates the entropy of what is loosely bound. They leave out the layer's own vibrations and the entropy of its arrangements. The products apart have no energy here, so no rise to them is counted.", "°C": [200, 300, 400], "forward": {"rev-vdW-DF2_zero_point_change_to_the_top_eV": -0.01, "rev-vdW-DF2_prefactor_over_the_top_at_300_°C_per_s": "3.4e+12", "log10_rate_constant_per_s": {"rev-vdW-DF2": [6.8, 7.8, 8.5], "r²SCAN+rVV10": [6.8, 7.8, 8.5], "optB88-vdW": [7.1, 8.1, 8.7], "RPBE": [6.9, 7.9, 8.6], "range": [0.3, 0.3, 0.2], "range_without_RPBE": [0.3, 0.3, 0.2]}}, "from_the_gas": {"about": "Of an ideal gas that is trapped at every collision, and then either leaves or takes this step, on 15 sites a nm². It assumes a free way to where the path begins, which may be a ready hole in the layer, so the real chance may be orders of magnitude lower, as by the entrance's factor.", "collisions_per_site_and_s_at_10_Pa": [4800.0, 4300.0, 4000.0], "log10_chance_per_collision_if_the_way_in_is_free": {"rev-vdW-DF2": [-0.2, -0.9, -1.6], "r²SCAN+rVV10": [0.0, 0.0, 0.0], "optB88-vdW": [-0.2, -0.9, -1.6], "RPBE": [-28.4, -24.5, -21.8], "range": [28.4, 24.5, 21.8], "range_without_RPBE": [0.2, 0.9, 1.6]}}}, "in_rev-vdW-DF2": {"apart": {"WO2Cl2*": "W to 5 Si and 2 W; Cl to 1 Si; O to 1 Si and 1 W; O to 2 Si"}, "along_the_path": {"before": {"eV_against_the_top_on_the_structures_mesh": -0.09, "parting_W1–Cl3_Å": 2.6, "bonded": "W to 5 Si and 2 W; Cl to 1 Si; O to 1 Si and 1 W; O to 2 Si"}, "top": {"eV_against_the_top_on_the_structures_mesh": 0.0, "parting_W1–Cl3_Å": 3.14, "bonded": "W to 5 Si and 2 W; Cl to 1 Si; O to 1 Si and 1 W; O to 2 Si"}, "after": {"eV_against_the_top_on_the_structures_mesh": -0.04, "parting_W1–Cl3_Å": 3.57, "bonded": "W to 5 Si and 2 W; Cl to 1 Si; O to 1 Si and 1 W; O to 2 Si"}}, "at_the_top": {"bonds_to_the_slab_Å": {"W1–Si(s)": [2.52, 2.55, 2.64, 2.77, 2.98], "W1–W(s)": [3.04, 3.12], "Cl3–Si(s)": [2.13], "O4–Si(s)": [1.75], "O4–W(s)": [2.17], "O5–Si(s)": [1.79, 1.79]}, "own_bonds_Å": {"W1–Cl2": 2.31, "W1–O4": 2.02, "W1–O5": 2.1}, "bader_charge_e": -2.82, "bader_charges_e": {"W1": 1.19, "Cl2": -0.51, "Cl3": -0.69, "O4": -1.31, "O5": -1.5}, "work_function_eV": {"the_layer_alone": 5.13, "with_it": 5.06}, "wavenumbers_cm-1": "27 87 110 125 133 141 147 295 331 343 409 466 497 524 657", "to_the_nearest_spectators_Å": ["O5–I(l) 3.33", "Cl3–I(l) 3.54", "Cl3–I(l) 3.74"], "structure_Å": "W1 0.00 0.00 0.32; Cl2 1.26 0.78 2.09; Cl3 0.67 -2.65 1.85; O4 -1.62 1.19 0.19; O5 -1.72 -1.10 0.82; Si(s) -0.08 -0.08 -2.20; W(s) 2.33 -0.83 -1.58; W(s) -0.82 2.30 -1.49; Si(s) -1.73 -1.84 -0.81; Si(s) 1.69 1.59 -0.94; Si(s) 0.71 -2.38 -0.26; Si(s) -2.98 0.10 0.40; I(l) -3.92 0.64 2.61; I(l) 4.11 -1.90 2.23; I(l) 2.02 -6.02 2.74"}}, "notes": ["In RPBE the reactant lies above the free molecule at this structure, so barriers and rates from that state mean little there."], "doubts": ["Some of these results are doubtful; see the notes after them."], "notes_on_the_results": {"doubts": ["WO2Cl2*, with the layer, moves an atom of the slab by about 1.63 Å, so it doesn't simply lie on the face as that was cut.", "In rev-vdW-DF2 2 of 7 starts of WO2Cl2* didn't stay as they were. The lowest of those became WO2Cl* + Cl*, 0.07 eV above the given state, which may be short-lived.", "On PET-MAD 13 of 112 starts of WO2Cl2* on the clean face broke up, so it may split as it lands. Its state is only the lowest that stayed whole.", "On a rigid slab the saddle has no imaginary mode, so its lowest one is left out of the rates.", "The top, with the layer, moves an atom of the slab by about 1.54 Å, so it doesn't simply lie on the face as that was cut."]}, "run_times": ["a search for a fragment's layers with the learned potential PET-MAD (102 atoms): 2,948 s on 16 vCPUs (AMD EPYC).", "anneals by molecular dynamics, and relaxations with a learned potential, and not DFT (91 atoms): 115 s on one shared H100.", "relaxations with a learned potential, and not DFT (91 atoms): 1 s on one shared H100.", "rev-vdW-DF2 relaxation of a slab in our DFT code, 5 runs (91 atoms): 81 to 233 s each on 16 vCPUs (AMD EPYC, Intel Xeon).", "rev-vdW-DF2 single point on a slab in our DFT code, with a search for lower electronic states, 3 runs (91 to 96 atoms): 32 to 322 s each on 16 vCPUs (AMD EPYC, Intel Xeon).", "a search for a fragment's poses with the learned potential PET-MAD (89 atoms): 1,208 s on 16 vCPUs (AMD EPYC).", "a search for a step's saddles with the learned potential PET-MAD, 2 runs (89 to 96 atoms): 828 to 1,486 s each on 16 vCPUs (AMD EPYC, Intel Xeon).", "a search for a fragment's poses among spectators with the learned potential PET-MAD (96 atoms): 1,495 s on 16 vCPUs (AMD EPYC).", "rev-vdW-DF2 search for a saddle and its ends in our DFT code, with the learned potential PET-MAD choosing the steps (96 atoms): 1,328 s on 16 vCPUs (Intel Xeon).", "r²SCAN+rVV10 single point on a slab in our DFT code, with a search for lower electronic states, 2 runs (91 to 96 atoms): 120 to 421 s each on 16 vCPUs (AMD EPYC, Intel Xeon).", "optB88-vdW single point on a slab in our DFT code, with a search for lower electronic states, 2 runs (91 to 96 atoms): 55 to 60 s each on 16 vCPUs (AMD EPYC, Intel Xeon).", "RPBE single point on a slab in our DFT code, with a search for lower electronic states, 2 runs (91 to 96 atoms): 31 to 57 s each on 16 vCPUs (AMD EPYC).", "rev-vdW-DF2 force constants of an adsorbate by finite differences in our DFT code (96 atoms): 491 s on 16 vCPUs (Intel Xeon)."]}